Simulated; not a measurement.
{"series": "F on the dangling bonds in a stack of HfO₂/SiO₂ on Si(110)", "what_changes": "the site", "about": "These values are gathered from the members' own records, and the series may have further members that aren't given here. A pair of members is compared in the methods that have both. The methods disagree on it if two put it in opposite orders, each by more than any stated margin, and it's otherwise too close to tell if one is within that margin. Signs are counted likewise. A percentage is null where the mean size is within the margin. Agreement between methods doesn't show that they're right.", "quantities": [{"quantity": "the binding energy against the free atoms or radicals, in eV, with the Fermi level at mid-gap in Si", "methods_and_checks": ["Plane-wave PAW DFT, with waves that fade out about a cutoff of 510 eV and end at 561, the one k-point (¼, ¼, ¼) and 0.01 eV of Gaussian smearing. The meta-GGA r²SCAN and the screened hybrid HSE06 each relaxed all the atoms, at a fixed lattice. The learned potential PET-MAD proposed the forms. Each defect is in its lowest held charge, and a group such as OH is whole unless a note says otherwise. A layer's band edges are calculated apart, in the same functional on a k-mesh, and lined up by the potential at its inner atoms. They are the bulk material's, and lack a thin layer's confinement, though a monolayer's are those of the lone sheet. A crystal's have r²SCAN's shift from spin–orbit coupling, which nothing else has, and a glass's lie in the tails of its bands. Against 10 measured activation energies of H₂'s reaction with dangling bonds and of the H's loss, with zero-point terms, HSE06 was 0.35 eV off on average (16% of their size). That missed our marks, but beat predicting no change between like cases. The others' mean misses were: HISS 0.36 eV (17%), r²SCAN 0.39 eV (18%). At the Si and Ge of a channel, its barriers counted from H₂ in the gas were on average 0.33 eV too low (21%), and its energies to free an H atom 0.48 eV too high (18%). Some of the measured barriers count from H₂ dissolved in the oxide, which could move that first error by 0.1 eV (6%) either way. Those are all in Si, SiGe, SiC or SiO₂, and no other material's, passivant's or step's energy was checked. r²SCAN's anharmonic X–H stretches were on average 2.6% from 12 measured ones, some of them on free surfaces. That failed our check, as it did no better between like cases than predicting no change. Against 10 measured levels of dangling bonds at Si and SiC under SiO₂, HSE06 was 0.58 eV off on average (28% of the gap). That failed our check, as it did no better between like cases than predicting no change. On Si its +1/0 levels were on average 0.31 eV too low (28%), and its 0/−1 levels 0.13 eV too high (12%). On SiC those of a C adatom over a second-layer C, which may not be the measured centre, were 2.01 eV too high (62%). Against 46 measured levels of main-group defects in bulk crystals, placed in the middle of such stacks' channels, HSE06 gave a value for 43, and was 0.13 eV off on average (7% of the gap). That missed our marks, but beat predicting no change between like cases. Against 24 measured levels of transition metals placed likewise, HSE06 was 0.18 eV off on average (13% of the gap). That passed our check. Against 9 measured levels in insulators, which are less surely assigned, HSE06 gave a value for 7, and was 0.54 eV off on average (8% of the insulator's calculated gap), mostly too low. That missed our marks, but beat predicting no change between like cases. Against 36 measured valence offsets at insulators, HSE06 was 0.73 eV off on average (36% of their size), mostly too low. That missed our marks, but beat predicting no change between like cases. HSE06's isotropic hyperfine couplings were a median of 22% from 9 measured ones. That missed our marks, but beat predicting no change between like cases. For HfO₂/SiO₂ on Si(110), the HSE06 barrier for holes from Si into amorphous SiO₂, as a mean over its interfaces, is 0.91 eV (20%) under the median of 4 laboratories' measurements. For HfO₂/SiO₂ on Si(110), the HSE06 barrier for holes from amorphous HfO₂ into amorphous SiO₂, as a mean over its interfaces, is 0.26 eV (25%) under the median of 2 laboratories' measurements. For HfO₂/SiO₂ on Si(110), the HSE06 barrier for electrons from the valence edge of Si into amorphous SiO₂, as a mean over its interfaces, is 0.33 eV (8%) under the median of 2 laboratories' measurements."], "members": [{"member": "a dangling bond on Si, backed by three Si (a centre of the Pb family), at H106, 0.9 Å into the Si from interface 1, the upper (110) face of Si under SiO₂", "note": "The stack was built round an H atom at this site, so a larger passivant may have less room than one that was there as the insulator grew. Bare: In charge +1 the atoms ended in different forms in HSE06 and r²SCAN, so part of their difference is one of structure.", "HSE06": 4.91, "HISS": 5.03, "r²SCAN": 5.1}, {"member": "a dangling bond on Si, backed by three Si (a centre of the Pb family), at H120, 0.6 Å into the Si from interface 4, the lower (110) face of Si under SiO₂", "note": "The stack was built round an H atom at this site, so a larger passivant may have less room than one that was there as the insulator grew.", "HSE06": 5.63, "HISS": 5.72, "r²SCAN": 5.74}], "agreement": {"margin": 0.05, "all methods": {"on_each_member's_sign": {"agree": 2, "disagree": 0}, "on_each_pair's_order": {"agree": 1, "disagree": 0}}, "HISS against HSE06": {"on_each_member's_sign": {"agree": 2, "disagree": 0}, "on_each_pair's_order": {"agree": 1, "disagree": 0}, "mean_difference": 0.105, "mean_absolute_difference_as_percent_of_the_mean_size": 2.0, "mean_absolute_difference_in_changes_between_members_as_percent_of_their_mean_size": 4.2}, "r²SCAN against HSE06": {"on_each_member's_sign": {"agree": 2, "disagree": 0}, "on_each_pair's_order": {"agree": 1, "disagree": 0}, "mean_difference": 0.15, "mean_absolute_difference_as_percent_of_the_mean_size": 2.8, "mean_absolute_difference_in_changes_between_members_as_percent_of_their_mean_size": 11.1}}}, {"quantity": "the energy that passivation takes up, in eV, with atoms exchanged with their elements and the Fermi level at mid-gap in Si", "methods_and_checks": ["Plane-wave PAW DFT, with waves that fade out about a cutoff of 510 eV and end at 561, the one k-point (¼, ¼, ¼) and 0.01 eV of Gaussian smearing. The meta-GGA r²SCAN and the screened hybrid HSE06 each relaxed all the atoms, at a fixed lattice. The learned potential PET-MAD proposed the forms. Each defect is in its lowest held charge, and a group such as OH is whole unless a note says otherwise. A layer's band edges are calculated apart, in the same functional on a k-mesh, and lined up by the potential at its inner atoms. They are the bulk material's, and lack a thin layer's confinement, though a monolayer's are those of the lone sheet. A crystal's have r²SCAN's shift from spin–orbit coupling, which nothing else has, and a glass's lie in the tails of its bands. Against 10 measured activation energies of H₂'s reaction with dangling bonds and of the H's loss, with zero-point terms, HSE06 was 0.35 eV off on average (16% of their size). That missed our marks, but beat predicting no change between like cases. The others' mean misses were: HISS 0.36 eV (17%), r²SCAN 0.39 eV (18%). At the Si and Ge of a channel, its barriers counted from H₂ in the gas were on average 0.33 eV too low (21%), and its energies to free an H atom 0.48 eV too high (18%). Some of the measured barriers count from H₂ dissolved in the oxide, which could move that first error by 0.1 eV (6%) either way. Those are all in Si, SiGe, SiC or SiO₂, and no other material's, passivant's or step's energy was checked. r²SCAN's anharmonic X–H stretches were on average 2.6% from 12 measured ones, some of them on free surfaces. That failed our check, as it did no better between like cases than predicting no change. Against 10 measured levels of dangling bonds at Si and SiC under SiO₂, HSE06 was 0.58 eV off on average (28% of the gap). That failed our check, as it did no better between like cases than predicting no change. On Si its +1/0 levels were on average 0.31 eV too low (28%), and its 0/−1 levels 0.13 eV too high (12%). On SiC those of a C adatom over a second-layer C, which may not be the measured centre, were 2.01 eV too high (62%). Against 46 measured levels of main-group defects in bulk crystals, placed in the middle of such stacks' channels, HSE06 gave a value for 43, and was 0.13 eV off on average (7% of the gap). That missed our marks, but beat predicting no change between like cases. Against 24 measured levels of transition metals placed likewise, HSE06 was 0.18 eV off on average (13% of the gap). That passed our check. Against 9 measured levels in insulators, which are less surely assigned, HSE06 gave a value for 7, and was 0.54 eV off on average (8% of the insulator's calculated gap), mostly too low. That missed our marks, but beat predicting no change between like cases. Against 36 measured valence offsets at insulators, HSE06 was 0.73 eV off on average (36% of their size), mostly too low. That missed our marks, but beat predicting no change between like cases. HSE06's isotropic hyperfine couplings were a median of 22% from 9 measured ones. That missed our marks, but beat predicting no change between like cases. For HfO₂/SiO₂ on Si(110), the HSE06 barrier for holes from Si into amorphous SiO₂, as a mean over its interfaces, is 0.91 eV (20%) under the median of 4 laboratories' measurements. For HfO₂/SiO₂ on Si(110), the HSE06 barrier for holes from amorphous HfO₂ into amorphous SiO₂, as a mean over its interfaces, is 0.26 eV (25%) under the median of 2 laboratories' measurements. For HfO₂/SiO₂ on Si(110), the HSE06 barrier for electrons from the valence edge of Si into amorphous SiO₂, as a mean over its interfaces, is 0.33 eV (8%) under the median of 2 laboratories' measurements."], "members": [{"member": "a dangling bond on Si, backed by three Si (a centre of the Pb family), at H106, 0.9 Å into the Si from interface 1, the upper (110) face of Si under SiO₂", "note": "The stack was built round an H atom at this site, so a larger passivant may have less room than one that was there as the insulator grew. Bare: In charge +1 the atoms ended in different forms in HSE06 and r²SCAN, so part of their difference is one of structure.", "HSE06": -4.14, "HISS": -4.38, "r²SCAN": -4.25}, {"member": "a dangling bond on Si, backed by three Si (a centre of the Pb family), at H120, 0.6 Å into the Si from interface 4, the lower (110) face of Si under SiO₂", "note": "The stack was built round an H atom at this site, so a larger passivant may have less room than one that was there as the insulator grew.", "HSE06": -4.85, "HISS": -5.07, "r²SCAN": -4.88}], "agreement": {"margin": 0.05, "all methods": {"on_each_member's_sign": {"agree": 2, "disagree": 0}, "on_each_pair's_order": {"agree": 1, "disagree": 0}}, "HISS against HSE06": {"on_each_member's_sign": {"agree": 2, "disagree": 0}, "on_each_pair's_order": {"agree": 1, "disagree": 0}, "mean_difference": -0.23, "mean_absolute_difference_as_percent_of_the_mean_size": 5.1, "mean_absolute_difference_in_changes_between_members_as_percent_of_their_mean_size": 2.8}, "r²SCAN against HSE06": {"on_each_member's_sign": {"agree": 2, "disagree": 0}, "on_each_pair's_order": {"agree": 1, "disagree": 0}, "mean_difference": -0.07, "mean_absolute_difference_as_percent_of_the_mean_size": 1.6, "mean_absolute_difference_in_changes_between_members_as_percent_of_their_mean_size": 11.3}}}]}